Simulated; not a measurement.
{"formula": "RhSbO4", "space_group": "P2_1/c", "property": "band gap under pressure", "method": {"name": "r²SCAN, from cells of slightly less and more volume with the shape and atoms relaxed, at 0 K", "program": "dft", "known_error": "In our tests of r²SCAN on nine mostly stiff crystals without moments, the gap's dE/d ln V was on average 1.0 eV from the measured one and its dE/dP 7 meV per GPa, though a soft crystal's error per GPa can be many times that."}, "notes": ["The slopes leave out spin–orbit coupling, which can change them."], "caution": "Some of these results are doubtful; see the notes after them.", "values": {"gap_slope_with_pressure_meV_per_GPa": null, "gap_slope_with_log_volume_eV": null, "least_direct_gap_slope_with_log_volume_eV": null, "hydrostatic_bulk_modulus_GPa": null}, "structure": {"cell": {"a": 5.54, "b": 4.66, "c": 5.605, "beta": 111.96}, "sites": [["Rh", "2a", 0, 0, 0], ["Sb", "2d", 0.5, 0, 0.5], ["O", "4e", 0.1591, 0.1875, 0.3533], ["O", "4e", 0.3518, 0.6943, 0.6587]], "relaxed_in": "r²SCAN", "starting_structure": "a calculated one from the Alexandria database"}, "ground_state": {"method": "r²SCAN", "program": "dft", "energy_above_hull_meV_per_atom": 5, "band_gap_eV": 0.9, "band_gap_with_spin_orbit_eV": 0.91, "magnetic_order": "none"}, "notes_on_the_results": {"notes": ["Under pressure the cell's shape doesn't follow smoothly, so the numbers that follow may be far off, and don't count as results. With 2% less and more volume (steps of 0.02 in ln V), and the shape and atoms relaxed, the pressure changes by +4.04 and −4.47 GPa, which is a bulk modulus of 213 GPa. Each 1% of volume changes a by 0.59%, b by 0.06% and c by 0.54%, and the angles too. The r²SCAN gap changes by +126 meV when squeezed and by −82 meV when stretched. Those make no single slope. The squeezed side alone gives a dE/d ln V of −6.29 eV and the stretched side −4.11, and neither counts as a result. The least direct gap changes by +104 meV when squeezed and by −72 meV when stretched. Those make no single slope. The squeezed side alone gives a dE/d ln V of −5.19 eV and the stretched side −3.60, and neither counts as a result.", "The remaining notes are on the crystal's structure and ground state.", "The crystal lies 5 meV per atom above another structure of this formula, one from the Materials Project in space group I4_1md.", "In our tests on compounds of Rh, Ir, Pd, Pt or Au with oxygen or a halogen, so narrow a gap in r²SCAN was typically 45 to 65% narrower than HSE06's, which may itself be too wide."]}, "run_times": {"this_property": ["r²SCAN relaxation in a fixed cell, 9 runs (12 atoms, 256 k-points): from 7 s (1 step) to 18 s (5 steps) on 16 vCPUs (AMD EPYC), summing to 2.0 min.", "r²SCAN single point with band energies (12 atoms, 72 k-points, bands at 88 k-points): 11 s on 4 vCPUs (Intel Xeon).", "r²SCAN single point with band energies, 2 runs (12 atoms, 180 k-points): 7 s (bands at 88 k-points) and 7 s (bands at 77 k-points) on 16 vCPUs (AMD EPYC).", "Together these used 37 vCPU-minutes."]}}